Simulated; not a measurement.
{"material": "amorphous SiO₂/largely crystalline HfO₂ with an oxide layer of 75% Be and 25% Th", "family": "dipole layers between amorphous silica and largely crystalline hafnia", "design": {"dopant": "Be", "codopant": "Th", "share": 25}, "added_cations_1e14_per_cm2": {"Be": 5.44, "Th": 1.81}, "method": "Learned potentials made this structure. NEP89 quenched the two films, and PET-MAD relaxed them, and then, with every mass set to 25 u, melted the middle of the stack at 5000 K, held it at 3200 K for 4.5 ps, cooled it to 1400 K in 9 ps and then to 100 K, and relaxed it. r²SCAN at 500 eV (PAW, Γ point, dipole correction) then relaxed it for up to 12 steps, towards 0.12 eV/Å. Atoms tagged 0 stayed where the potentials put them, and those tagged 2 moved as one body. The undoped stacks' and crystalline oxides' values were calculated beforehand in the DFT code, with the same PAW files. A threshold shift is the vacuum step of a blank, which is the same stack with a layer of HfO₂, less this stack's.", "check_against_measurements": "This method missed its check: for six elements, differences between mean shifts were 0.32 V off, where 0.25 was allowed and predicting no change gives 0.44. That supports a large change's direction, and not its size. The other quantities are unchecked. No measured shift was compared for Be. No measured shift was compared for Th.", "limits": "There is no silicon channel, gate metal or fixed charge, and the layer was put at the interface by hand. The potentials have no explicit long-range electrostatics. PET-MAD's energies favour large dipoles more than r²SCAN's do, so it probably exaggerates differences between layers. The slab's free faces can set its gap. The melt's height is fixed by an assumed volume for each oxide, which the added thickness mostly repeats.", "note": "This is one small glass. Its step scatters from glass to glass by 0.6 to 1.2 V, depending on the layer, so only the mean of many is a prediction. A state's shares are as the DFT code divides it among the atoms, and another division would give other shares.", "zero_of_the_shifts": "The blank only adds HfO₂ to HfO₂, which should shift nothing, yet its vacuum step lies 0.26 ± 0.05 V from that of the stack with no layer, for an unknown cause. So the zero of these shifts is unsure by about that much, and those from the blank were mostly more negative than the measured ones. This layer's mean shift is negative from the blank and positive from the stack with no layer, so the calculation doesn't show which way it moves a threshold.", "threshold_shift_of_all_cells_V": {"mean": -0.109, "standard_error": 0.065, "cells": 127, "mean_from_the_stack_with_no_layer": 0.157}, "r2SCAN": {"vacuum_step_hafnia_less_silica_eV": -2.838, "slab_gap_eV": 3.595, "highest_filled_state_shares": {"Si": 0.02, "O": 0.95, "Hf": 0.01, "Be": 0.02, "Th": 0.0}, "lowest_empty_state_shares": {"Si": 0.0, "O": 0.4, "Hf": 0.6, "Be": 0.0, "Th": 0.0}, "threshold_shift_V": 0.756, "largest_force_left_eV_per_angstrom": 0.084, "dopants": {"Be": {"effective_coordination_number": 3.43, "oxygen_bond_angstrom": 1.591, "share_of_its_oxygens_on_Si": 0.65, "share_of_its_oxygens_on_Hf": 0.35}, "Th": {"effective_coordination_number": 5.73, "oxygen_bond_angstrom": 2.341, "share_of_its_oxygens_on_Si": 0.79, "share_of_its_oxygens_on_Hf": 0.36}}, "Si_O_Si_bridges": 37, "oxygens_on_one_Si": 22, "O_O_bonds": 0}, "structure_from_the_learned_potentials": {"cell_angstrom": [10.5, 10.5, 28.0], "elements": "Si Si Si O O Si O Si O O O O O Si O Si O Si O O O Si O O Si O O O O O Si Si Si O Si Si O Si O O O O Si O Si O O O O O Si Si O O O Si Si O O O Si O O Si O O O O O O O O Hf O O O Hf O O O O O O O O O O O Hf Hf O O O O Hf O Hf Hf Hf Hf Hf O O O O Hf O Hf O Hf Hf O O O O Hf O O Hf O Hf Hf Hf O O Hf Hf O Hf Hf O O O O Hf O O O O O O O O O Be Be O Th Be O O O Be Be O O O O O O Be Th", "tags": "100000100111101010100010000011111100110000011010001111111110111101101000122212212212222111111221112121211212122211211122211221112212212111221221111111111111111111", "positions_angstrom": [[2.49, 6.562, 14.015], [4.351, 6.326, 8.801], [2.448, 8.462, 7.952], [2.838, 4.144, 6.112], [7.627, 9.33, 5.254], [5.653, 1.527, 7.701], [5.085, 0.814, 8.989], [7.677, 0.293, 5.948], [6.146, 0.677, 6.382], [2.448, 0.588, 16.116], [6.712, 9.721, 10.574], [3.993, 6.424, 10.37], [1.804, 5.092, 14.065], [7.079, 5.138, 6.054], [2.69, 1.556, 9.83], [1.261, 4.443, 6.362], [5.409, 2.512, 16.971], [0.442, 7.311, 6.302], [1.76, 10.228, 13.683], [1.574, 8.473, 6.568], [0.241, 3.421, 5.56], [9.214, 2.897, 5.877], [7.808, 8.438, 12.475], [8.537, 1.519, 5.218], [8.112, 7.9, 5.884], [5.745, 7.101, 8.642], [7.882, 7.853, 7.505], [10.353, 6.924, 7.753], [9.617, 4.922, 9.587], [8.839, 1.536, 9.818], [0.43, 9.16, 10.297], [0.764, 8.968, 13.43], [8.178, 9.342, 11.183], [1.341, 5.95, 10.158], [7.291, 6.694, 8.494], [4.309, 4.074, 6.79], [5.226, 8.233, 12.249], [5.383, 9.661, 11.546], [3.362, 9.729, 8.3], [4.557, 2.524, 7.102], [8.149, 4.062, 5.492], [8.451, 0.153, 7.366], [8.473, 1.536, 8.234], [9.313, 8.855, 10.156], [3.642, 0.335, 9.482], [7.405, 5.312, 7.646], [1.417, 8.408, 9.249], [3.285, 7.091, 7.866], [7.002, 2.208, 8.304], [9.685, 7.836, 5.45], [5.21, 1.594, 13.571], [8.448, 5.314, 10.617], [7.887, 6.702, 9.98], [1.044, 2.17, 14.456], [7.229, 4.283, 10.716], [6.822, 6.305, 15.484], [9.26, 1.697, 11.365], [8.789, 0.21, 11.993], [0.584, 0.201, 10.086], [4.376, 4.826, 8.225], [2.196, 1.002, 14.575], [3.102, 6.592, 12.485], [8.613, 2.723, 12.476], [0.379, 5.661, 8.87], [0.984, 4.418, 7.981], [0.335, 2.267, 11.43], [3.662, 1.516, 14.026], [9.368, 2.627, 7.475], [6.832, 4.867, 14.756], [7.318, 6.586, 5.32], [1.026, 5.926, 5.724], [5.529, 4.662, 5.864], [1.258, 2.636, 18.659], [3.816, 6.273, 20.96], [6.304, 1.027, 22.719], [3.817, 9.773, 20.962], [9.054, 0.938, 17.36], [6.346, 6.274, 20.762], [1.099, 6.269, 20.783], [7.902, 4.682, 18.543], [6.303, 4.525, 22.716], [3.504, 1.02, 22.78], [5.142, 1.061, 19.112], [8.744, 8.021, 22.782], [1.058, 4.52, 22.739], [6.304, 8.03, 22.712], [9.073, 2.766, 20.968], [6.739, 7.636, 14.563], [6.33, 9.7, 18.511], [3.832, 1.255, 17.44], [4.815, 9.7, 17.188], [0.282, 4.508, 18.929], [5.741, 6.466, 16.771], [6.346, 9.78, 20.758], [2.355, 6.27, 22.363], [5.967, 6.026, 12.461], [1.351, 6.386, 18.641], [6.898, 4.274, 12.69], [10.191, 1.018, 21.263], [9.351, 4.536, 17.061], [7.596, 9.772, 22.347], [1.26, 7.604, 14.112], [1.1, 9.772, 20.782], [3.483, 7.042, 15.216], [8.968, 5.397, 12.185], [2.355, 2.769, 22.362], [5.708, 0.217, 12.795], [10.188, 4.518, 21.265], [7.567, 0.926, 18.699], [7.596, 6.271, 22.349], [2.355, 9.771, 22.363], [9.073, 9.769, 20.966], [7.696, 7.935, 18.706], [10.348, 1.023, 19.106], [6.348, 2.77, 20.76], [1.152, 9.802, 18.7], [10.428, 2.613, 17.085], [7.841, 2.796, 16.918], [7.596, 2.768, 22.349], [3.504, 8.02, 22.779], [4.935, 4.523, 21.243], [3.946, 7.595, 17.076], [6.489, 6.165, 18.7], [1.1, 2.765, 20.78], [3.819, 2.772, 20.964], [9.181, 8.009, 17.409], [6.533, 2.822, 18.625], [5.155, 7.89, 19.041], [4.934, 8.024, 21.241], [4.936, 1.023, 21.243], [2.84, 2.991, 17.672], [1.059, 8.022, 22.74], [8.742, 4.518, 22.78], [9.179, 1.144, 15.341], [10.189, 8.021, 21.265], [10.288, 9.736, 17.215], [10.434, 8.01, 19.144], [9.699, 3.928, 15.111], [1.06, 1.022, 22.74], [8.746, 1.017, 22.781], [5.374, 4.505, 19.142], [9.074, 6.27, 20.97], [3.502, 4.522, 22.778], [2.414, 0.819, 18.868], [6.523, 7.487, 12.933], [2.553, 6.38, 10.967], [7.792, 9.646, 16.774], [0.165, 4.06, 13.094], [4.649, 6.758, 11.883], [0.766, 8.694, 11.828], [5.468, 2.928, 12.738], [3.987, 10.002, 10.849], [1.307, 1.453, 10.415], [6.594, 2.503, 15.971], [2.275, 8.331, 18.031], [10.492, 6.337, 17.156], [3.09, 6.0, 17.932], [9.85, 9.207, 14.177], [8.214, 6.369, 16.401], [6.348, 1.547, 14.774], [10.251, 2.362, 15.402], [7.892, 10.042, 14.332]]}, "structure_after_r2SCAN": {"cell_angstrom": [10.5, 10.5, 28.0], "elements": "Si Si Si O O Si O Si O O O O O Si O Si O Si O O O Si O O Si O O O O O Si Si Si O Si Si O Si O O O O Si O Si O O O O O Si Si O O O Si Si O O O Si O O Si O O O O O O O O Hf O O O Hf O O O O O O O O O O O Hf Hf O O O O Hf O Hf Hf Hf Hf Hf O O O O Hf O Hf O Hf Hf O O O O Hf O O Hf O Hf Hf Hf O O Hf Hf O Hf Hf O O O O Hf O O O O O O O O O Be Be O Th Be O O O Be Be O O O O O O Be Th", "tags": "100000100111101010100010000011111100110000011010001111111110111101101000122212212212222111111221112121211212122211211122211221112212212111221221111111111111111111", "positions_angstrom": [[2.547, 6.156, 13.995], [4.351, 6.326, 8.801], [2.448, 8.462, 7.952], [2.838, 4.144, 6.112], [7.627, 9.33, 5.254], [5.653, 1.527, 7.701], [5.096, 0.824, 9.016], [7.677, 0.293, 5.948], [6.146, 0.677, 6.382], [2.529, 0.072, 15.981], [6.711, 9.374, 10.45], [3.96, 6.34, 10.352], [1.822, 4.72, 14.071], [7.079, 5.138, 6.054], [2.66, 1.36, 9.947], [1.261, 4.443, 6.362], [5.531, 1.969, 16.819], [0.442, 7.311, 6.302], [1.781, 9.823, 13.551], [1.574, 8.473, 6.568], [0.241, 3.421, 5.56], [9.214, 2.897, 5.877], [7.807, 8.108, 12.367], [8.537, 1.519, 5.218], [8.112, 7.9, 5.884], [5.745, 7.101, 8.642], [7.882, 7.853, 7.505], [10.353, 6.924, 7.753], [9.602, 4.878, 9.522], [8.917, 1.35, 9.774], [0.458, 8.906, 10.42], [0.813, 8.53, 13.415], [8.17, 9.047, 11.092], [1.305, 5.942, 10.12], [7.291, 6.694, 8.494], [4.309, 4.074, 6.79], [5.237, 7.897, 12.201], [5.414, 9.307, 11.46], [3.362, 9.729, 8.3], [4.557, 2.524, 7.102], [8.149, 4.062, 5.492], [8.451, 0.153, 7.366], [8.473, 1.536, 8.234], [9.371, 8.634, 10.114], [3.697, 0.24, 9.519], [7.405, 5.312, 7.646], [1.443, 8.431, 9.251], [3.285, 7.091, 7.866], [7.002, 2.208, 8.304], [9.685, 7.836, 5.45], [5.28, 1.202, 13.439], [8.421, 5.161, 10.556], [7.827, 6.582, 10.007], [1.145, 1.752, 14.349], [7.26, 4.06, 10.568], [6.932, 5.774, 15.333], [9.309, 1.397, 11.331], [8.703, -0.07, 11.936], [0.55, -0.036, 10.659], [4.376, 4.826, 8.225], [2.264, 0.571, 14.457], [3.091, 6.249, 12.458], [8.584, 2.437, 12.392], [0.355, 5.651, 8.841], [0.984, 4.418, 7.981], [0.326, 2.152, 11.427], [3.756, 1.065, 13.956], [9.368, 2.627, 7.475], [6.906, 4.344, 14.595], [7.318, 6.586, 5.32], [1.026, 5.926, 5.724], [5.529, 4.662, 5.864], [1.406, 2.049, 18.485], [3.984, 5.669, 20.782], [6.471, 0.422, 22.541], [3.984, 9.168, 20.784], [9.196, 0.378, 17.202], [6.513, 5.669, 20.584], [1.266, 5.665, 20.605], [8.054, 4.114, 18.444], [6.47, 3.92, 22.538], [3.672, 0.415, 22.602], [5.286, 0.469, 18.936], [8.911, 7.416, 22.604], [1.226, 3.915, 22.561], [6.471, 7.425, 22.534], [9.24, 2.162, 20.79], [6.854, 7.126, 14.451], [6.491, 9.14, 18.333], [3.965, 0.698, 17.262], [4.964, 9.133, 17.02], [0.435, 3.928, 18.775], [5.868, 5.891, 16.628], [6.513, 9.176, 20.58], [2.523, 5.666, 22.185], [5.933, 5.656, 12.372], [1.495, 5.814, 18.461], [6.868, 3.875, 12.505], [10.358, 0.413, 21.084], [9.492, 3.971, 16.96], [7.764, 9.167, 22.169], [1.387, 7.264, 14.218], [1.267, 9.167, 20.604], [3.66, 6.553, 15.102], [8.928, 5.154, 12.132], [2.522, 2.164, 22.184], [5.792, -0.181, 12.712], [10.355, 3.913, 21.087], [7.723, 0.373, 18.56], [7.764, 5.666, 22.171], [2.522, 9.166, 22.185], [9.24, 9.164, 20.788], [7.852, 7.358, 18.533], [10.496, 0.432, 18.938], [6.515, 2.165, 20.582], [1.291, 9.225, 18.511], [10.556, 2.053, 16.942], [7.959, 2.279, 16.784], [7.763, 2.163, 22.17], [3.671, 7.416, 22.601], [5.102, 3.918, 21.065], [4.1, 7.046, 16.954], [6.654, 5.584, 18.527], [1.268, 2.16, 20.602], [3.986, 2.167, 20.786], [9.324, 7.439, 17.222], [6.666, 2.252, 18.461], [5.311, 7.314, 18.881], [5.101, 7.42, 21.063], [5.103, 0.418, 21.064], [2.989, 2.434, 17.532], [1.227, 7.417, 22.562], [8.91, 3.913, 22.602], [9.28, 0.649, 15.2], [10.356, 7.416, 21.087], [10.418, 9.167, 17.037], [10.574, 7.435, 18.966], [9.751, 3.419, 15.029], [1.227, 0.418, 22.562], [8.913, 0.412, 22.603], [5.518, 3.927, 18.978], [9.241, 5.665, 20.792], [3.67, 3.917, 22.6], [2.565, 0.231, 18.697], [6.542, 7.088, 12.831], [2.525, 6.23, 10.95], [7.907, 9.122, 16.652], [0.12, 3.812, 13.031], [4.628, 6.445, 11.85], [0.782, 8.144, 11.834], [5.45, 2.509, 12.545], [4.044, 9.774, 10.796], [1.341, 1.225, 10.611], [6.71, 2.084, 15.81], [2.407, 7.75, 17.862], [10.626, 5.769, 16.987], [3.238, 5.431, 17.788], [9.866, 8.72, 14.096], [8.322, 5.801, 16.258], [6.454, 1.183, 14.596], [10.345, 1.875, 15.245], [7.912, 9.594, 14.225]]}, "run_times": ["melt and quench of 2 cells with the learned potential PET-MAD, 64 runs (162 atoms): 2,350 to 7,315 s each on 4 vCPUs (AMD EPYC, Intel Xeon).", "r²SCAN relaxation, 128 runs (162 atoms): 141 to 1,270 s each on 16 vCPUs (AMD EPYC, Intel Xeon).", "HSE06 single point, 4 runs (162 atoms): 645 to 1,052 s each on 16 vCPUs (AMD EPYC, Intel Xeon)."]}